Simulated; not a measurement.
{"formula": "HfO2", "space_group": "P2_1/c", "property": "lattice thermal conductivity", "of": {"temperature_K": 600}, "method": {"name": "the phonons' Boltzmann equation with three-phonon, four-phonon and isotope scattering, and wave-like tunnelling between branches, on forces from r²SCAN", "program": "The DFT code, phono3py 4.13 and FourPhonon 1.3, with our own scripts for the force constants", "known_error": "In our test of r²SCAN near 300 K on 44 crystals that are bonded in three dimensions, it lay typically 13% above single crystals' measured values and 50% above polycrystals', and one in ten was off by a factor of 2."}, "notes": ["The conductivity is a mean over directions, for the perfect lattice as it is at 0 K, whether or not that survives to this temperature.", "The force constants were fitted to the forces in 118 randomly displaced supercells, with Born charges found by perturbation theory with r²SCAN.", "The strongest bonds set the cubic forces' share, which says little of a loosely held atom.", "The carriers' medians are weighted by the heat that each mode carries, and that of the free path needn't be the product of the other two. These medians follow whichever modes still carry the heat, so more scattering can raise them.", "Branches are counted from the lowest at each wavevector.", "The phonons' mesh has 729 wavevectors, and a listed mode's share of the heat is that of all its equivalent wavevectors together. The modes nearest Γ also stand for the longer waves that the mesh misses, so their shares, and those of the lowest frequencies, depend on the mesh.", "Tunnelling between branches is in the conductivity, and is left out of the shares of the heat and of the medians. Tunnelling isn't calculated again for any figure in grains, with one isotope or without four-phonon scattering.", "The grains' walls are taken to scatter every phonon.", "Wavevectors q are in the reciprocal axes of the conventional cell.", "The values leave out spin–orbit coupling.", "The remaining notes are on the crystal's structure and ground state.", "The gap in r²SCAN is typically 20 to 30% too narrow, by our tests."], "values": {"conductivity_W_per_m_K": 6.0, "conductivity_by_axis_W_per_m_K": {"a": 5.9, "b": 6.7, "c": 5.2}, "principal_conductivities_W_per_m_K": [5.0, 6.2, 6.7], "isotopically_pure_conductivity_W_per_m_K": 6.0, "conductivity_in_100_nm_grains_W_per_m_K": 4.8, "lattice_thermal_diffusivity_mm2_per_s": 1.8, "isochoric_heat_capacity_MJ_per_m3_K": 3.31, "heat_carriers": {"median_free_path_nm": 15, "median_speed_km_per_s": 2.9, "median_lifetime_ps": 5.1, "percent_of_heat_capacity_that_carries_half_the_heat": 1.8}, "frequency_below_which_heat_is_carried_cm-1": {"50%": 81, "90%": 357}, "percent_of_heat_by_frequency_cm-1": {"0 to 50": 26, "50 to 100": 36, "100 to 150": 12, "150 to 200": 9, "200 to 250": 4, "250 to 300": 1, "300 to 350": 1, "350 to 400": 2, "400 to 450": 2, "450 to 500": 1, "over 500": 4}, "percent_of_heat_by_branch": {"1": 24, "2": 25, "3": 17, "4": 2, "5": 2, "6": 2, "7 to 36": 28}, "modes_that_carry_the_most_heat": [{"branch": 3, "at": "q = (0, 1/9, 0)", "equivalent_wavevectors": 2, "frequency_cm-1": 46, "speed_km_per_s": 6.3, "lifetime_ps": 18, "percent_of_heat": 2.0}, {"branch": 3, "at": "q = (1/9, 0, 0)", "equivalent_wavevectors": 2, "frequency_cm-1": 45, "speed_km_per_s": 6.0, "lifetime_ps": 19, "percent_of_heat": 2.0}, {"branch": 3, "at": "q = (1/9, 1/9, 0)", "equivalent_wavevectors": 4, "frequency_cm-1": 66, "speed_km_per_s": 6.1, "lifetime_ps": 8.3, "percent_of_heat": 1.5}, {"branch": 2, "at": "q = (0, 0, 1/9)", "equivalent_wavevectors": 2, "frequency_cm-1": 21, "speed_km_per_s": 3.2, "lifetime_ps": 52, "percent_of_heat": 1.5}, {"branch": 2, "at": "q = (1/9, 1/9, 0)", "equivalent_wavevectors": 4, "frequency_cm-1": 35, "speed_km_per_s": 3.3, "lifetime_ps": 24, "percent_of_heat": 1.3}, {"branch": 1, "at": "q = (1/9, 1/9, 0)", "equivalent_wavevectors": 4, "frequency_cm-1": 28, "speed_km_per_s": 3.1, "lifetime_ps": 27, "percent_of_heat": 1.3}, {"branch": 3, "at": "q = (0, 1/9, 1/9)", "equivalent_wavevectors": 4, "frequency_cm-1": 59, "speed_km_per_s": 5.7, "lifetime_ps": 8.1, "percent_of_heat": 1.3}, {"branch": 2, "at": "q = (0, 1/9, 1/9)", "equivalent_wavevectors": 4, "frequency_cm-1": 34, "speed_km_per_s": 3.5, "lifetime_ps": 20, "percent_of_heat": 1.2}], "heat_capacity_weighted_anharmonic_linewidth_percent_of_frequency": 3.2, "cubic_forces_at_classical_thermal_displacements_percent_of_harmonic": 17, "four_phonon_percent_of_heat_carrying_phonons_scattering": 7, "tunnelling_percent_of_conductivity": 10}, "structure": {"cell": {"a": 5.114, "b": 5.181, "c": 5.296, "beta": 99.49}, "sites": [["Hf", "4e", 0.2238, 0.0419, 0.2919], ["O", "4e", 0.0521, 0.7424, 0.5214], ["O", "4e", 0.4302, 0.1665, 0.6558]], "relaxed_in": "r²SCAN", "starting_structure": "a measured one from the Crystallography Open Database"}, "ground_state": {"method": "r²SCAN", "program": "dft", "energy_above_hull_meV_per_atom": 0, "magnetic_order": "none"}, "notes_on_the_results": {"notes": ["The direction of the lowest principal value lies 22° from c.", "The conductivity would be 7% higher without four-phonon scattering, and unchanged in the relaxation-time approximation.", "Our own correction for the longest sound waves, which phono3py's mesh samples poorly, gives 9% of the conductivity.", "A separate calculation of its harmonic spectrum, by frozen waves, found no imaginary mode at its own wavevectors."]}, "run_times": {"this_property": ["Drawing of randomly displaced supercells: 2 s on 4 vCPUs (Intel Xeon).", "r²SCAN single point, 42 runs: from 18 s to 50 s (both of those: 48 atoms, 12 k-points) on 16 vCPUs, summing to 19 min.", "r²SCAN single point, 80 runs: from 15 s (36 atoms, 6 k-points) to 98 s (60 atoms, 6 k-points) on 4 vCPUs, summing to 52 min.", "r²SCAN DFPT permittivity and Born charges with their ground state (12 atoms, 72 k-points, 288-point k-mesh for the field's response in a reduced basis): 1.9 min on 16 vCPUs (AMD EPYC).", "phono3py and FourPhonon, phonon Boltzmann transport with three-phonon scattering and randomly sampled four-phonon processes, after a fit of force constants to given forces (12 atoms, 729 three-phonon q-points): 5.3 min on 16 vCPUs (AMD EPYC).", "Together these used 10 vCPU-hours."]}}